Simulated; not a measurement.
{"formula": "CsRb2AsBr6", "space_group": "P2_1/c", "property": "electric field gradients and quadrupole couplings", "method": {"name": "r²SCAN+rVV10", "program": "dft", "known_error": "In our tests on 74 crystals, 83 quadrupole couplings of various elements lay typically 10% from the measured ones, and within 25% four times in five, though small ones can be far off."}, "notes": ["The gradients are for atoms at rest. Vzz is the tensor's principal value of largest size. A coupling is the size of eQVzz/h, for the isotope's tabulated quadrupole moment Q (Stone, IAEA, INDC(NDS)-0833, 2021). A site's number counts its element's sites in the structure's order.", "The remaining notes are on the crystal's structure and ground state.", "The gap of a halide in r²SCAN+rVV10 is typically 25 to 35% too narrow, by our tests."], "caution": "Some of these results are doubtful; see the notes after them.", "values": {"sites": {"Cs": {"Vzz_1e21_V_per_m2": 5.33, "asymmetry": 0.84, "isotope": "133Cs", "quadrupole_coupling_size_MHz": 0.442, "highest_NQR_line_MHz": 0.088}, "Rb": {"Vzz_1e21_V_per_m2": 2.93, "asymmetry": 0.47, "isotope": "87Rb", "quadrupole_coupling_size_MHz": 9.47, "highest_NQR_line_MHz": 4.91}, "As": {"Vzz_1e21_V_per_m2": -1.58, "asymmetry": 0.54, "isotope": "75As", "quadrupole_coupling_size_MHz": 11.9, "highest_NQR_line_MHz": 6.21}, "Br1": {"Vzz_1e21_V_per_m2": 29.5, "asymmetry": 0.11, "Vzz_axis": "towards a neighbouring As", "isotope": "79Br", "quadrupole_coupling_size_MHz": 220, "highest_NQR_line_MHz": 110}, "Br2": {"Vzz_1e21_V_per_m2": 28.6, "asymmetry": 0.07, "Vzz_axis": "towards a neighbouring As", "isotope": "79Br", "quadrupole_coupling_size_MHz": 214, "highest_NQR_line_MHz": 107}, "Br3": {"Vzz_1e21_V_per_m2": 30.7, "asymmetry": 0.12, "Vzz_axis": "towards a neighbouring As", "isotope": "79Br", "quadrupole_coupling_size_MHz": 229, "highest_NQR_line_MHz": 115}}}, "structure": {"cell": {"a": 7.818, "b": 8.708, "c": 14.041, "beta": 128.37}, "sites": [["Cs", "2a", 0, 0, 0], ["Rb", "4e", 0.2811, 0.0843, 0.7426], ["As", "2d", 0.5, 0, 0.5], ["Br", "4e", 0.1357, 0.074, 0.2834], ["Br", "4e", 0.2678, 0.6571, 0.0467], ["Br", "4e", 0.4543, 0.2444, 0.0889]], "relaxed_in": "r²SCAN+rVV10", "starting_structure": "a calculated one from the Alexandria database"}, "ground_state": {"method": "r²SCAN+rVV10", "program": "dft", "energy_above_hull_meV_per_atom": 68, "magnetic_order": "none"}, "notes_on_the_results": {"notes": ["By Löwdin's projections, Br1's p orbital along the axis of Vzz holds 1.61 electrons, and the two across it 1.92 each on average; Br2's p orbital along the axis of Vzz holds 1.61 electrons, and the two across it 1.92 each on average; Br3's p orbital along the axis of Vzz holds 1.61 electrons, and the two across it 1.93 each on average. These counts move charge from anions to cations, so they compare only between sites with like neighbours, and to about 0.03 electron. In our tests such counts followed large changes of a gradient, but not always those of about 10%.", "Where the asymmetry is near 1, Vzz's sign and axis say little."]}, "run_times": {"this_property": ["r²SCAN+rVV10 single point with electric field gradients (20 atoms, 60 k-points): 10 s on 16 vCPUs (AMD EPYC).", "r²SCAN+rVV10 single point (20 atoms, 60 k-points): 11 s on 16 vCPUs (AMD EPYC).", "Together these used 5.6 vCPU-minutes."]}}